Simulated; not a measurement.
{"formula": "SnO2", "space_group": "P4_2/mnm", "property": "band gap under pressure", "method": {"name": "r²SCAN, from cells of slightly less and more volume with the shape and atoms relaxed, at 0 K", "program": "dft", "known_error": "In our tests of r²SCAN on nine mostly stiff crystals without moments, the gap's dE/d ln V was on average 1.0 eV from the measured one and its dE/dP 7 meV per GPa, though a soft crystal's error per GPa can be many times that."}, "notes": ["The slopes leave out spin–orbit coupling, which can change them.", "The remaining notes are on the crystal's structure and ground state.", "The gap of an oxide of Zn, Cd, In or tetravalent Sn in r²SCAN is often half the real one."], "values": {"gap_slope_with_pressure_meV_per_GPa": 53.3, "gap_slope_with_log_volume_eV": -10.8, "least_direct_gap_slope_with_log_volume_eV": -10.8, "hydrostatic_bulk_modulus_GPa": 203}, "measured": ["The measured bulk modulus is 203 GPa, at a pressure of 0.1 GPa (quoted by Casali et al., Journal of Physics: Condensed Matter, 2013).", "Crystals usually soften as they warm, so a modulus that is measured at room temperature tends to lie below the true one at 0 K.", "Measured: bulk modulus 212.3 GPa (rutile)."], "structure": {"cell": {"a": 4.76, "c": 3.201}, "sites": [["Sn", "2a", 0, 0, 0], ["O", "4f", 0.3059, 0.3059, 0]], "relaxed_in": "r²SCAN", "starting_structure": "a calculated one from the Materials Project"}, "ground_state": {"method": "r²SCAN", "program": "dft", "energy_above_hull_meV_per_atom": 0, "band_gap_eV": 1.77, "band_gap_with_spin_orbit_eV": 1.77, "magnetic_order": "none"}, "notes_on_the_results": {"notes": ["With 2% less and more volume (steps of 0.02 in ln V), and the shape and atoms relaxed, the pressure changes by +4.28 and −3.86 GPa, which is a bulk modulus of 203 GPa. Each 1% of volume changes a by 0.41% and c by 0.18%.", "The r²SCAN gap changes by +221 meV when squeezed and by −212 meV when stretched, so dE/d ln V is −10.83 eV and dE/dP is 53.3 meV per GPa.", "The gap stays direct, so the least direct gap has nearly the same slope.", "The remaining notes are on the crystal's structure and ground state.", "The crystal's relaxation began in space group Pnnm with 6 atoms in the primitive cell, and ended within 0.03 Å of the higher symmetry of space group P4_2/mnm."]}, "run_times": {"this_property": ["r²SCAN relaxation in a fixed cell, 6 runs (6 atoms, 504 k-points): from 8 s (1 step) to 23 s (3 steps) on 4 vCPUs, summing to 92 s.", "r²SCAN single point with band energies, 3 runs (6 atoms): from 4 s (175 k-points, bands at 46 k-points) to 5 s (128 k-points, bands at 84 k-points) on 4 vCPUs (AMD EPYC), summing to 14 s.", "Together these used 7.1 vCPU-minutes."]}}